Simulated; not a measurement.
{"formula": "CuSnP", "space_group": "P-6m2", "property": "band gap", "method": {"name": "HSE06, without phonons or spin–orbit coupling, but for the values that name the coupling", "program": "dft", "known_error": "In our tests HSE06 closed several narrow gaps, of up to 0.3 eV, and an optical one of 0.75 eV. A zero can also be false where the real crystal has a lower symmetry."}, "notes": ["The remaining notes are on the crystal's structure and ground state.", "r²SCAN puts grey tin, the reference for Sn, about 0.1 eV per atom too far below white tin, the metal (against the real difference in Mehl et al., arXiv:2010.07168). So a metal's formation energy can be about 0.1 eV too high for each Sn atom, as our fit to measured intermetallics also finds, with a wide scatter. That changes its energy above the hull only where elemental Sn is a competing phase."], "structure": {"cell": {"a": 3.939, "c": 4.226}, "sites": [["Cu", "1a", 0, 0, 0], ["Sn", "1d", "1/3", "2/3", 0.5], ["P", "1e", "2/3", "1/3", 0]], "relaxed_in": "r²SCAN", "starting_structure": "a calculated one from the Alexandria database"}, "values": {"band_gap_eV": 0.0, "band_gap_with_spin_orbit_eV": 0.0}, "ground_state": {"method": "r²SCAN", "program": "dft", "energy_above_hull_meV_per_atom": 181, "band_gap_eV": 0.0, "band_gap_with_spin_orbit_eV": 0.0, "magnetic_order": "none"}, "notes_on_the_results": {"notes": ["When HSE06 is made self-consistent with spin–orbit coupling, there is still no gap."]}, "run_times": {"this_property": ["HSE06 single point with band energies (3 atoms, 7×7×7 k-mesh, bands at 3 k-points): 16 s on 16 vCPUs (AMD EPYC).", "r²SCAN+SOC single point with band energies (3 atoms, 648 k-points, with a search for the band edges over many further k-points): 12 s on 4 vCPUs (AMD EPYC).", "HSE06+SOC single point with band energies (3 atoms, 7×7×7 k-mesh, bands at 3 k-points): 85 s on 16 vCPUs (AMD EPYC).", "Together these used 28 vCPU-minutes."]}}